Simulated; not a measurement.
{"formula": "Sr2LaRuO6", "space_group": "P2_1/c", "property": "band gap", "method": {"name": "HSE06, without phonons or spin–orbit coupling", "program": "dft", "known_error": "In our one test on a magnet of a 4d or 5d metal HSE06's gap was about 2 eV wider than the measured one, and in 44 magnetic insulators of 3d metals it missed by 0.7 eV on average."}, "notes": ["Excitations within a partly filled d shell can absorb light far below this gap.", "Coordinates of k are in the reciprocal axes of the conventional cell.", "The remaining notes are on the crystal's structure and ground state.", "r²SCAN can choose the wrong magnetic order, or give one to a crystal that really has none."], "caution": "The crystal's structure or ground state is in some doubt; see the notes after the results.", "structure": {"cell": {"a": 5.857, "b": 5.997, "c": 10.134, "beta": 124.49}, "sites": [["Sr", "4e", 0.2641, 0.0468, 0.7502], ["La", "2a", 0, 0, 0], ["Ru", "2d", 0.5, 0, 0.5], ["O", "4e", 0.1832, 0.0331, 0.2761], ["O", "4e", 0.2784, 0.6858, 0.0466], ["O", "4e", 0.3742, 0.2314, 0.054]], "relaxed_in": "r²SCAN", "starting_structure": "a calculated one from the Alexandria database"}, "values": {"band_gap_eV": 2.57, "gap_type": "indirect", "valence_top_at": "zone-boundary point k = (0.5, 0.5, 0)", "conduction_bottom_at": "zone-boundary point k = (0, 0, 0.5)", "least_direct_gap_eV": 2.71, "least_direct_gap_at": "zone-boundary point k = (0, 0, 0.5)"}, "ground_state": {"method": "r²SCAN", "program": "dft", "energy_above_hull_meV_per_atom": 25, "band_gap_eV": 1.28, "magnetic_order": "antiferromagnetic"}, "notes_on_the_results": {"notes": ["The remaining notes are on the crystal's structure and ground state.", "The ground state leaves out spin–orbit coupling, which is strong on Ru, and can change or remove the moments, and with them the order and any gap."]}, "run_times": {"this_property": ["HSE06 single point with band energies (20 atoms, 24 k-points, bands at 7 k-points, spin-polarised): 60 s on 16 vCPUs (AMD EPYC)."]}}